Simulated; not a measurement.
{"step": "CCHCHCHC* → CHCHCHC* + C*", "face": "Ru(10-11)", "about": "Part of a network of reactions for the thermal atomic layer deposition of Ru on itself. The slab was cut from the crystal at rev-vdW-DF2's lattice (a = 2.711, c = 4.276 Å), and is 6.5 Å thick, with its lowest 50% of atoms held. In rev-vdW-DF2 its surface energy is 10% above that of the lowest face that was tried, (0001). In rev-vdW-DF2's tests of this slab with Cl, CO and an adatom, a finer k-mesh than the energies' moved an energy of adsorption by up to 0.02 eV (1.0%), a wider cell (where the site was the same) by 0.008 eV (0.4%), and more held layers by 0.09 eV (4.8%), where the percentages are of those energies' mean size.", "method": "Plane-wave PAW DFT in our DFT code. rev-vdW-DF2 made the structures and vibrations, from starts that learned potentials proposed, and r²SCAN+rVV10, optB88-vdW and RPBE are single points on those structures. optB88-vdW is close kin to rev-vdW-DF2, so their agreement shows little, and RPBE has no dispersion, so it binds large fragments too weakly. A star marks what is adsorbed. Each fragment is alone in its cell on a clean face, where a film that grows is crowded and rough. Energies are electronic, with no zero-point energy unless they say so. The slab is Ru56, with its lowest 28 atoms held, in a cell of 0.93 nm² by 22.5 Å, with a dipole correction. Its k-mesh is 2×2 shifted for structures and 3×3 for energies, which are extrapolated from a Gaussian smearing of 0.2 eV. Each energy had a search for lower electronic states. rev-vdW-DF2's also tested for a magnet, and the other methods have spin only where it found one. Wavenumbers are with the slab held still, so by the reduced mass the stretch of a bond to one of its atoms is too low, by up to about half where that atom is much the lighter. Reactants and products are each at their lowest found, and apart, from runs that aren't among those timed here. Atoms count as bonded within 1.22 times the sum of their covalent radii plus 0.1 Å, and hollows of different stacking aren't told apart.", "search": "The learned potential PET-MAD began 18 scans and 40 guesses with the bonds half made, and refined the lowest, which it also tried at 24 other places. Another learned potential climbed from 32 copies of the lowest tops. DFT tried 4 of the lowest paths, and a lower one may exist. Moves between sites and conformers are taken to be faster than the step. One calculator jumped between all these structures, which is the likely cause of any warning on its trajectory's energy.", "known_errors": ["Against 15 barriers of small molecules on Ru, Rh, Ir and NiAl, derived from measurements (three are those of functionals that match molecular beams, one of them RPBE), the mean absolute error was 0.41 eV (46% of the mean size) in rev-vdW-DF2, 0.50 (55%) in r²SCAN+rVV10, 0.35 (39%) in optB88-vdW and 0.16 (18%) in RPBE. On average rev-vdW-DF2 put the 7 from the gas 0.56 eV (77%) too low, the 5 splittings on the surface 0.29 eV (31%) too low and the 3 recombinations 0.28 eV (22%) too high. In rev-vdW-DF2, 29 differences between them of over 0.2 eV (0.87 on average) were 58% off, and 86% had the right sign. So rev-vdW-DF2 missed our pass mark (0.2 eV and 25%, with differences under 50% off and 85% right in sign). RPBE met it. Trends between faces are barely tested. No measured case had a halogen, a precursor or a large ligand, or was on Mo or a silicide.", "A random 162 steps were searched again on PET-MAD alone, about three times as hard and from another seed. In rev-vdW-DF2 its top was over 0.1 eV lower (about 14% of a typical barrier) in 24, and that much higher in 11. Only 10 of the lower ones were converged saddles that lead to the products, and those were at most 0.5 eV lower.", "As a test of the program alone, VASP made r²SCAN+rVV10 single points on the same structures for 1099 steps of smaller fragments without spin. Its barriers differed from our DFT code's by a mean 0.004 eV (0.6% of their mean size), and by at most 0.03."], "outcome": "The top is a saddle that was converged on DFT's forces, with a negative curvature along its mode. DFT relaxations from its two sides gave the structures before and after it. Those could stop at 0.05 eV/Å, so either may be a shelf and no true minimum.", "top_above_the_reactants_eV": {"rev-vdW-DF2": 1.35, "r²SCAN+rVV10": 1.42, "optB88-vdW": 1.33, "RPBE": 1.3, "range": "0.12 eV, 9% of their mean size (0.09 eV without RPBE)"}, "reaction_energy_eV": {"rev-vdW-DF2": -0.48, "r²SCAN+rVV10": -0.58, "optB88-vdW": -0.32, "RPBE": -0.34, "range": "0.26 eV, 60% of their mean size (0.26 eV without RPBE)", "signs": "agree"}, "rates": {"about": "By transition-state theory, at kT/h over the highest in free energy of the top and the two sides, with no tunnelling, diffusion or count of equivalent paths. Where two fragments meet, a constant is per site, and is to be multiplied by both coverages. The adsorbate's atoms vibrate harmonically on a rigid slab, with imaginary modes and those under 50 cm⁻¹ raised to that, which understates the entropy of what is loosely bound.", "°C": [200, 300, 400], "forward": {"rev-vdW-DF2_zero_point_change_to_the_top_eV": -0.07, "rev-vdW-DF2_prefactor_over_the_top_at_300_°C_per_s": "8.5e+12", "log10_rate_constant_per_s": {"rev-vdW-DF2": [-0.8, 1.7, 3.4], "r²SCAN+rVV10": [-1.5, 1.1, 2.9], "optB88-vdW": [-0.6, 1.8, 3.5], "RPBE": [-0.3, 2.1, 3.8], "range": [1.2, 1.0, 0.9], "range_without_RPBE": [0.9, 0.7, 0.6]}}, "backward": {"rev-vdW-DF2_zero_point_change_to_the_top_eV": 0.04, "rev-vdW-DF2_prefactor_over_the_top_at_300_°C_per_s": "9.1e+12", "log10_rate_constant_per_s": {"rev-vdW-DF2": [-6.9, -3.5, -1.0], "r²SCAN+rVV10": [-8.8, -5.0, -2.3], "optB88-vdW": [-5.1, -1.9, 0.3], "RPBE": [-4.9, -1.8, 0.4], "range": [3.9, 3.2, 2.7], "range_without_RPBE": [3.7, 3.1, 2.6]}}}, "in_rev-vdW-DF2": {"apart": {"CCHCHCHC*": "C to 3 Ru; C to 1 Ru (×2); C to 4 Ru", "C*": "C to 5 Ru", "CHCHCHC*": "C to 4 Ru; C to 1 Ru (×2); C to 3 Ru"}, "along_the_path": {"before": {"eV_against_the_top_on_the_structures_mesh": -1.33, "parting_C6–C8_Å": 1.44, "bonded": "C to 3 Ru; C to 1 Ru (×2); C to 4 Ru"}, "top": {"eV_against_the_top_on_the_structures_mesh": 0.0, "parting_C6–C8_Å": 2.12, "bonded": "C to 3 Ru; C to 1 Ru (×2); C to 4 Ru"}, "after": {"eV_against_the_top_on_the_structures_mesh": -1.02, "parting_C6–C8_Å": 3.23, "bonded": "C to 3 Ru; C to 1 Ru (×2); C to 2 Ru; C to 5 Ru"}}, "at_the_top": {"bonds_to_the_slab_Å": {"C1–Ru(s)": [1.99, 1.99, 2.09], "C2–Ru(s)": [2.33], "C6–Ru(s)": [2.08], "C8–Ru(s)": [2.04, 2.05, 2.06, 2.07]}, "own_bonds_Å": {"C1–C2": 1.42, "C2–H3": 1.1, "C2–C4": 1.44, "C4–H5": 1.1, "C4–C6": 1.38, "C6–H7": 1.09}, "bader_charge_e": -1.27, "bader_charges_e": {"C1": -0.48, "C2": -0.08, "H3": 0.05, "C4": -0.01, "H5": 0.04, "C6": -0.18, "H7": 0.04, "C8": -0.66}, "work_function_eV": {"clean": 5.2, "with_it": 4.7}, "d_band_centre_of_the_bonded_atoms_when_clean_eV": -1.38, "largest_move_of_a_slab_atom_Å": 0.16, "wavenumbers_cm-1": "363i 154 199 258 329 386 426 472 493 498 539 696 743 842 898 977 1121 1190 1243 1347 1440 3003 3028 3054", "structure_Å": "C1 0.00 0.00 1.26; C2 0.30 0.94 2.27; H3 1.10 0.68 2.97; C4 -0.57 2.01 2.66; H5 -0.48 2.35 3.70; C6 -1.48 2.67 1.86; H7 -2.16 3.38 2.34; C8 -2.65 1.42 0.61; Ru(s) -1.34 0.05 -0.21; Ru(s) 0.97 1.44 0.09; Ru(s) 0.86 -1.36 0.08; Ru(s) -1.36 2.78 -0.21; Ru(s) -4.03 0.01 0.04; Ru(s) -4.06 2.78 0.02"}}, "run_times": ["a search for a fragment's poses with the learned potential PET-MAD (64 atoms): 624 s on 16 vCPUs (Intel Xeon).", "a search for a step's saddles with the learned potential PET-MAD (64 atoms): 1,164 s on 16 vCPUs (Intel Xeon).", "rev-vdW-DF2 search for a saddle and its ends in our DFT code, with the learned potential PET-MAD choosing the steps, 2 runs (64 atoms): 523 to 712 s each on 16 vCPUs (AMD EPYC, Intel Xeon).", "rev-vdW-DF2 relaxation of a slab in our DFT code (56 atoms): 27 s on 16 vCPUs (AMD EPYC).", "rev-vdW-DF2 single point on a slab in our DFT code, with a search for lower electronic states, 3 runs (56 to 64 atoms): 19 to 218 s each on 16 vCPUs (AMD EPYC).", "r²SCAN+rVV10 single point on a slab in our DFT code, with a search for lower electronic states, 2 runs (56 to 64 atoms): 118 to 134 s each on 16 vCPUs (AMD EPYC).", "optB88-vdW single point on a slab in our DFT code, with a search for lower electronic states, 2 runs (56 to 64 atoms): 45 to 48 s each on 16 vCPUs (AMD EPYC).", "RPBE single point on a slab in our DFT code, with a search for lower electronic states, 2 runs (56 to 64 atoms): 42 to 65 s each on 16 vCPUs (AMD EPYC, Intel Xeon).", "searches for saddles and their ends with a learned potential, and not DFT (64 atoms): 7 s on one shared H100.", "rev-vdW-DF2 force constants of an adsorbate by finite differences in our DFT code, 2 runs (64 atoms): 249 to 608 s each on 16 vCPUs (AMD EPYC, Intel Xeon)."]}